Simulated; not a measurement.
{"formula": "Sr2Pd4Sn3As", "space_group": "P-4m2", "property": "Bader charges", "method": {"name": "r²SCAN, with Bader's analysis of the density", "program": "our DFT code", "known_error": "In our tests on over 100 crystals, our DFT code's and VASP's mean charges of an element differed by 0.01 e in the median, and by about 0.3 e at most, in perchlorates, where our DFT code's match a calculation with all the electrons."}, "notes": ["Sites are numbered by element in the order of the structure's list, and are given only where an element's atoms differ by 0.05 e or more.", "A Bader charge is not an oxidation state: in a salt it's usually smaller, and in an alloy it also counts how the atoms share the space.", "Our own script averages the atoms' charges, and gives any maximum of the density on a bond between two like atoms of a non-metal or metalloid to those atoms.", "Electrons between the atoms, as in an electride, count as an atom's unless the density has a maximum there.", "The values leave out spin–orbit coupling."], "values": {"mean_charges_e": {"Sr": 1.44, "Pd": -0.76, "Sn": 0.21, "As": -0.46}, "charges_of_unlike_sites_e": {"Sn1": 0.26, "Sn2": 0.19}, "mean_basin_volumes_Å3": {"Sr": 19.4, "Pd": 23.3, "Sn": 23.8, "As": 23.2}}, "structure": {"cell": {"a": 4.664, "c": 10.422}, "sites": [["Sr", "2g", 0, 0.5, 0.2548], ["Pd", "1a", 0, 0, 0], ["Pd", "1b", 0.5, 0.5, 0], ["Pd", "2g", 0, 0.5, 0.6205], ["Sn", "1c", 0.5, 0.5, 0.5], ["Sn", "2g", 0, 0.5, 0.8769], ["As", "1d", 0, 0, 0.5]], "relaxed_in": "r²SCAN", "starting_structure": "a calculated one from the Alexandria database"}, "ground_state": {"method": "r²SCAN", "program": "our DFT code", "energy_above_hull_meV_per_atom": 61, "magnetic_order": "none"}, "run_times": {"this_property": ["Our DFT code, r²SCAN single point with Bader charges (10 atoms, 384 k-points): 39 s on 4 vCPUs (AMD EPYC)."]}}